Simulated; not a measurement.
{"formula": "Tl3GeTe3", "space_group": "P-1", "property": "spin–orbit splittings at the band edges", "method": {"name": "r²SCAN with spin–orbit coupling", "program": "dft", "known_error": "In our tests on 11 semiconductors with no atom heavier than tellurium, r²SCAN's split-off energies were typically 5% under the measured ones (in Carrier and Wei, arXiv:cond-mat/0403409), while its gaps are usually too narrow, and its spin splittings have had only one test against measurement (Sakano et al., arXiv:1205.3005)."}, "notes": ["The bands, and so the gap, were made self-consistent with spin–orbit coupling, with no atom moved.", "The crystal has an inversion, which with time reversal keeps every level twofold, so no band's spins are split.", "Coordinates of k are in the reciprocal axes of the conventional cell.", "The remaining notes are on the crystal's structure and ground state.", "Without spin–orbit coupling, a narrow gap in r²SCAN+rVV10 of a compound of Sb, Te, Hg or Tl can be too wide as well as too narrow.", "With spin–orbit coupling a gap in r²SCAN+rVV10 is usually too narrow, so it needn't be nearer the real one than the gap without."], "caution": "The crystal's structure or ground state is in some doubt; see the notes after the results.", "values": {"r²SCAN_gap_without_the_coupling_eV": 0.81, "r²SCAN_gap_with_the_coupling_eV": 0.7, "valence_top_at": "near k = (0.17, 0.5, −0.33)", "conduction_bottom_at": "zone-boundary point k = (0, 0.5, −0.5)", "valence_spin_splitting_meV": 0, "valence_spin_splitting_coefficient_α_eV_Å": 0, "conduction_spin_splitting_meV": 0, "conduction_spin_splitting_coefficient_α_eV_Å": 0}, "structure": {"cell": {"a": 9.477, "b": 9.712, "c": 10.528, "alpha": 89.39, "beta": 83.5, "gamma": 79.01}, "sites": [["Tl", "2i", 0.01, 0.3824, 0.3579], ["Tl", "2i", 0.141, 0.2232, 0.9129], ["Tl", "2i", 0.1843, 0.7155, 0.2374], ["Tl", "2i", 0.3082, 0.8501, 0.8418], ["Tl", "2i", 0.4029, 0.0408, 0.3564], ["Tl", "2i", 0.4023, 0.4343, 0.6547], ["Ge", "2i", 0.0778, 0.9818, 0.5859], ["Ge", "2i", 0.4076, 0.4272, 0.0151], ["Te", "2i", 0.0825, 0.0712, 0.2115], ["Te", "2i", 0.1853, 0.208, 0.594], ["Te", "2i", 0.1841, 0.5627, 0.9163], ["Te", "2i", 0.2858, 0.7701, 0.524], ["Te", "2i", 0.3671, 0.3818, 0.2573], ["Te", "2i", 0.5034, 0.1957, 0.8909]], "relaxed_in": "r²SCAN+rVV10", "starting_structure": "a calculated one from the Materials Project"}, "ground_state": {"method": "r²SCAN+rVV10", "program": "dft", "energy_above_hull_meV_per_atom": 0, "magnetic_order": "none"}, "notes_on_the_results": {"notes": ["Without the coupling, neither edge is a threefold level that lies clear of the other bands, so no split-off energy is given.", "The remaining notes are on the crystal's structure and ground state.", "The ground state's band edges weren't searched for again with spin–orbit coupling, so its gap with that may be too wide."]}, "run_times": {"this_property": ["r²SCAN single point, 2 runs (28 atoms): 19 s (12 k-points) and 53 s (48 k-points) on 4 vCPUs.", "r²SCAN single point with band energies, 2 runs (28 atoms, 36 k-points): 45 s (bands at 67 k-points) and 67 s (bands at 115 k-points) on 16 vCPUs (AMD EPYC).", "r²SCAN single point with band energies (28 atoms, 36 k-points, bands at 15 k-points): 92 s on 4 vCPUs (Intel Xeon 6975P-C).", "r²SCAN+SOC single point with band energies (28 atoms, 3×3×3 k-mesh, with a search for the band edges over many further k-points): 85 s on 16 vCPUs (Intel Xeon).", "Together these used 63 vCPU-minutes."]}}